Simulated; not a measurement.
{"formula": "Ca3Ga2Sn2", "space_group": "C2/m", "property": "orbital make-up of the electronic states", "method": {"name": "r²SCAN, with Löwdin's projections of the states", "program": "our DFT code", "known_error": "In our tests on 61 crystals, our DFT code and VASP agreed within 0.05 eV on a centre and 1 point on a share nine times in ten, but another choice of orbitals often changes a share by 10 to 60% of itself, and typically moves a centre by 0.1 eV, or by 0.3 for an early metal's d and 0.7 for a metal's p."}, "notes": ["Our DFT code projects the states on free atoms' orbitals, made orthogonal by Löwdin's method, and our own script averages over energy, so counts and shares are approximate.", "A shell's centre is the mean energy of the middle 80% of its filled states, over all its element's atoms, and its marks are the means around their 10% and 90% points. Its count includes its share of the bonds, so a formally empty shell has one too.", "Energies are from the Fermi level, and states are counted down to −17 eV. A shell may have gaps between its marks, so its centre is a mean and needn't be a level. Weight in a distant band can pull a mark far out, and the centre too.", "Densities of states are of both spins, and are converged to about 5%, except beside narrow peaks and in dips. Those at the Fermi level are averaged over about 0.1 eV, so beside a steep edge they take in its tail.", "The rest of the states lies in shells that aren't named, such as most elements' outer s, or in no orbital, as between the atoms. Most metals' empty p shells aren't projected on, so their neighbours' counts and shares take in part of that weight.", "The empty d shell of Ca is projected on for the shares, and not for the counts.", "The d shell of Ca is wide enough to take in part of the neighbours' states, so its weight at the Fermi level can be too high.", "These states are calculated without spin–orbit coupling, which would split Sn 5p."], "caution": "The crystal's structure or ground state is in some doubt; see the notes after the results.", "structure": {"cell": {"a": 11.476, "b": 4.407, "c": 8.22, "beta": 114.68}, "sites": [["Ca", "2a", 0, 0, 0], ["Ca", "4i", 0.1808, 0, 0.6435], ["Ga", "4i", 0.3052, 0, 0.0549], ["Sn", "4i", 0.4674, 0, 0.6617]], "relaxed_in": "r²SCAN", "starting_structure": "a calculated one from the Alexandria database"}, "values": {"filled_shells": {"Ga 4s": {"electrons_per_atom": 1.2, "centre_eV": -6.96, "lower_mark_eV": -9.2, "upper_mark_eV": -3.4}, "Ga 4p": {"electrons_per_atom": 2.7, "centre_eV": -2.72, "lower_mark_eV": -7.3, "upper_mark_eV": -0.6}, "Sn 5s": {"electrons_per_atom": 1.6, "centre_eV": -7.3, "lower_mark_eV": -9.0, "upper_mark_eV": -3.6}, "Sn 5p": {"electrons_per_atom": 3.5, "centre_eV": -2.07, "lower_mark_eV": -4.8, "upper_mark_eV": -0.6}}, "states_at_the_fermi_level_per_eV_per_atom": 0.3, "mean_states_per_eV_per_atom_in_ranges_from_the_fermi_level": {"−1.5 to 0 eV": 0.47, "−0.3 to 0 eV": 0.3, "0 to 0.3 eV": 0.35, "0 to 1.5 eV": 0.46}, "shares_at_the_fermi_level_percent": {"Ca 3d": 37, "Ga 4p": 27, "Sn 5p": 27, "Sn 5s": 2, "Ga 4s": 2, "the rest": 5}, "states_at_the_fermi_level_per_eV_per_atom_of_its_element": {"Ca 3d": 0.26, "Ga 4s": 0.016, "Ga 4p": 0.29, "Sn 5s": 0.02, "Sn 5p": 0.29}}, "ground_state": {"method": "r²SCAN", "program": "our DFT code", "energy_above_hull_meV_per_atom": 37, "magnetic_order": "none"}, "notes_on_the_results": {"notes": ["Within 1.5 eV of the Fermi level the density of states, per eV and atom and averaged over about 0.1 eV, is highest (0.74) at the lower end of that range. Within 1.5 eV of the Fermi level it is lowest (0.29) at −0.10 eV.", "The remaining notes are on the crystal's structure and ground state.", "Another structure of this formula, one from OQMD in space group Immm, lies 27 meV per atom below the crystal."]}, "run_times": {"this_property": ["Our DFT code, r²SCAN single point with density of states, 2 runs (7 atoms, 9×9×9 k-mesh, 17×17×17 k-mesh for the density of states): 45 s to 2.2 min each on 16 vCPUs.", "Of these, the runs added for the analysis of the shells (methods run: r²SCAN) used 12 vCPU-minutes.", "Of these, the runs added for the analysis of the Fermi level (methods run: r²SCAN) used 35 vCPU-minutes.", "A calculation may also rest on runs that weren't added for it."]}}